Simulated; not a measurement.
{"formula": "Y8Mg", "space_group": "Fmmm", "property": "a calculation that gave no result", "of": {"calculation": "magnetocrystalline anisotropy", "settings": {"functional": "r2SCAN", "self-consistent": false}}, "method": {"name": "magnetocrystalline anisotropy, for the crystal as relaxed in r²SCAN", "program": "dft"}, "notes": ["The remaining notes are on the crystal's structure and ground state.", "r²SCAN can give a metal moments that are too large, or that the real one lacks, and can choose the wrong order."], "structure": {"cell": {"a": 5.146, "b": 14.624, "c": 15.595}, "sites": [["Y", "8h", 0, 0.3335, 0], ["Y", "8i", 0, 0, 0.3313], ["Y", "16m", 0, 0.1682, 0.165], ["Mg", "4a", 0, 0, 0]], "relaxed_in": "r²SCAN", "starting_structure": "a calculated one from the Alexandria database"}, "ground_state": {"method": "r²SCAN", "program": "dft", "energy_above_hull_meV_per_atom": 75, "magnetic_order": "ferrimagnetic"}, "notes_on_the_results": {"notes": ["The anisotropy is not settled, since the spins' response to spin–orbit coupling could not be solved.", "The remaining notes are on the crystal's structure and ground state.", "The crystal's relaxation began in space group I4/mmm with 9 atoms in the primitive cell, and didn't keep that symmetry."]}, "run_times": {"this_calculation": ["r²SCAN single point with force-theorem magnetic anisotropy, stopped by an error (9 atoms, 192 k-points, spin-polarised): 89 s on 16 vCPUs (Intel Xeon)."]}}